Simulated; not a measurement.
{"formula": "Zr6O11", "space_group": "Pmm2", "property": "point defect", "of": {"defect": "Zr vacancy", "site": ["Zr", "1a", 0, 0, 0.3313]}, "method": {"name": "r²SCAN supercell at one k-point, searched from several starting structures in PBEsol, corrected for its size, and set against HSE06's band edges", "program": "VASP 6.6.1, with our DFT code for the band edges and the permittivity, and pydefect 0.10.1 for the correction"}, "notes": ["Only the nearest neighbours are listed, so longer bonds may be left out."], "caution": "Some of these results are doubtful; see the notes after them.", "structure": {"cell": {"a": 3.587, "b": 3.604, "c": 15.612}, "sites": [["Zr", "1a", 0, 0, 0], ["Zr", "1a", 0, 0, 0.3313], ["Zr", "1a", 0, 0, 0.6645], ["Zr", "1d", 0.5, 0.5, 0.1665], ["Zr", "1d", 0.5, 0.5, 0.4969], ["Zr", "1d", 0.5, 0.5, 0.8319], ["O", "1b", 0, 0.5, 0.0655], ["O", "1b", 0, 0.5, 0.2337], ["O", "1b", 0, 0.5, 0.3972], ["O", "1b", 0, 0.5, 0.5641], ["O", "1b", 0, 0.5, 0.7311], ["O", "1b", 0, 0.5, 0.8984], ["O", "1c", 0.5, 0, 0.1046], ["O", "1c", 0.5, 0, 0.4311], ["O", "1c", 0.5, 0, 0.5989], ["O", "1c", 0.5, 0, 0.7669], ["O", "1c", 0.5, 0, 0.9351]], "relaxed_in": "r²SCAN", "starting_structure": "a calculated one from the Alexandria database"}, "values": {"stable_charges": null, "transition_levels": null, "formation_energy_with_fermi_level_at_valence_band_top_eV": null, "formation_energy_with_fermi_level_in_mid_gap_eV": null}, "ground_state": {"method": "r²SCAN", "program": "our DFT code", "energy_above_hull_meV_per_atom": 82, "magnetic_order": "none"}, "notes_on_the_results": {"notes": ["Charges from +2 to −2 were calculated, in a supercell of 136 atoms whose images lie 10.2 Å apart. There, at one mean-value k-point, away from Γ, VASP relaxed 20 defect structures with PBEsol, and then, with r²SCAN, the best at each charge that the defect held. A relaxation stops, often at its first step in the second functional, once it is predicted to gain under 4 meV more in the first or 8 meV in the second, and that gain is counted. One that runs out of steps may have up to 50 meV left. The size correction (after Kumagai and Oba) uses a static permittivity of 18 to 95 by axis. Of three sites it is on the one that is lowest at a charge of 0, by 2.79 and 2.94 eV in PBEsol. Its other charges were started only there, and on another site its levels may differ. Of the six sites that Zr has, only three were calculated.", "The band edges are HSE06's, by our DFT code, 1.2 eV apart. Aligned by the mean electrostatic potential, HSE06's valence-band top lies 0.18 eV below r²SCAN's, and its conduction-band bottom 0.30 eV above r²SCAN's, whose gap is 0.68 eV with the supercell's settings. Unless it is said below, a deep level stays put while those edges move, so its depth changes by that edge's shift.", "The defect's levels aren't settled, since the perfect crystal itself gains by the distortion that the defect sets off.", "What follows is what came out all the same, and none of it is settled. Started from the distortion around one of the defect's states, the perfect supercell falls by 1.04 eV in PBEsol, and each state's energy may hold a gain of that kind. As the Fermi level rises through the gap, the defect's charge goes from 0 to −2. (0/−2) isn't settled: at a charge of −1, its hole might trap itself in so polar a crystal, and no distortion that would trap it was calculated. Whatever that state's energy, the charges 0 and −2 cross 0.31 eV above the valence-band top and 0.86 eV below the conduction-band bottom. The charge of 0 may not be stable at all, since the state at a charge of −1 may lie lower.", "At a charge of 0, one O atom nearby moves 1.5 Å, and then has 3 Zr at 2.04 to 2.45 Å and 1 O at 2.48 Å, while one other O atom moves 1.3 Å. At a charge of −2, one O atom nearby moves 1.5 Å, and then has 4 Zr at 2.06 to 2.42 Å and 1 O at 2.50 Å, while one other O atom moves 1.3 Å.", "Formation energy, not settled: 0.04 eV with the Fermi level in mid-gap (0.59 eV at the valence-band top and −1.13 eV at the conduction-band bottom), under the conditions of growth that favour the defect most, with a chemical potential, counted from the element at 0 K, of −0.39 eV for Zr, in equilibrium with solid ZrO (structure by analogy) and solid ZrO₂ from the Materials Project. Where the energy is below zero, the defect would form until it had moved the Fermi level. These energies put the crystal 82 meV per atom above its competing phases of other formulas, so it is taken as level with them, which narrows the chemical potentials' range or fixes them.", "These further numbers aren't settled. A state at a charge of +2 isn't counted, since a carrier is too loosely held for this method to be trusted on its energy. A state at a charge of −1 isn't counted, since a carrier might trap itself more deeply. If they are counted, then by r²SCAN's own states, at +2, +1, 0, −1 and −2, (+2/0) lies 0.04 eV above the valence-band top, and the metastable (−1/−2) lies 0.29 eV above the valence-band top. A carrier in a wide orbital is counted from its band edge there, and moves with it from r²SCAN to HSE06. The energy of so spread a hole depends on the cell. At its one k-point, the perfect crystal's highest filled level lies 0.21 eV below the valence-band top.", "The remaining notes are on the crystal's structure and ground state.", "Learned potentials relaxed some other structures of this formula and put them higher, and DFT didn't calculate them, so one may still be lower.", "At its size, the gap in r²SCAN is typically 20 to 40% too narrow, by our tests, and can be under half the real one."], "on_the_method": {"known_error": "This sort of defect wasn't checked systematically, but donors' levels deeper than 0.1 eV were 0.4 eV from measured ones on average, and anion vacancies' 0.6 eV; formation energies were 0.5 eV off for Schottky and Frenkel pairs, nearly all in halides, and a like calculation of neutral oxygen vacancies was 0.8 eV off."}}, "run_times": {"this_property": ["Our DFT code, r²SCAN single point (17 atoms, 50 k-points): 9 s on 4 vCPUs (Intel Xeon 6975P-C).", "Our DFT code, HSE06 single point with band energies (17 atoms, 98 k-points, bands at 6 k-points): 3.8 min on 16 vCPUs (AMD EPYC).", "Our DFT code, r²SCAN single point with band energies (17 atoms, 98 k-points, bands at 4 k-points): 18 s on 4 vCPUs (Intel Xeon 6975P-C).", "Our DFT code, r²SCAN DFPT Γ-point phonons, permittivity and Born charges with their ground state (17 atoms, 140 k-points, further k-points of its own for the field's response): 8 s on one H100 GPU.", "Our DFT code, r²SCAN DFPT Γ-point phonons with their ground state (17 atoms, 504 k-points): 2.5 min on 16 vCPUs (AMD EPYC).", "pydefect, finite-size charge corrections, 19 runs: 2 to 5 s each on 4 vCPUs, summing to 61 s.", "Its runs, timed or not, include those on the perfect crystal, and any on an element, but not those behind its hull of competing phases."]}}